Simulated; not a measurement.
{"formula": "Y2Te3", "space_group": "R-3m", "property": "point defect", "of": {"defect": "Hf on Y's site"}, "method": {"name": "r²SCAN+rVV10 supercell at one k-point, searched from several starting structures in PBEsol, corrected for its size, and set against HSE06's band edges", "program": "VASP 6.6.1, with our DFT code for the band edges and the permittivity, and pydefect 0.10.1 for the correction"}, "notes": ["Charges from +1 to −1 were calculated, in a supercell of 50 atoms whose images lie 11.5 Å apart. There, at one mean-value k-point, away from Γ, VASP relaxed ten defect structures with PBEsol, and then, with r²SCAN+rVV10, the best at each charge that the defect held. A relaxation stops, often at its first step in the second functional, once it is predicted to gain under 4 meV more in the first or 8 meV in the second, and that gain is counted. One that runs out of steps may have up to 50 meV left. The size correction (after Kumagai and Oba) uses a static permittivity of 7.7 to 17.2 by axis.", "Spin–orbit coupling is left out, though it is strong in the 5d shell of Hf, so any level or spin that involves that shell is less sure.", "The remaining notes are on the crystal's structure and ground state.", "The gap in r²SCAN+rVV10 is typically 20 to 30% too narrow, by our tests.", "With spin–orbit coupling a gap in r²SCAN+rVV10 is usually too narrow, so it needn't be nearer the real one than the gap without."], "caution": "Some of these results are doubtful; see the notes after them.", "structure": {"cell": {"a": 4.365, "c": 31.413}, "sites": [["Y", "6c", 0, 0, 0.3969], ["Te", "3a", 0, 0, 0], ["Te", "6c", 0, 0, 0.2196]], "relaxed_in": "r²SCAN+rVV10", "starting_structure": "a calculated one from the Alexandria database"}, "values": {"host_band_gap_eV": 1.51, "stable_charges": [1, 0], "further_charges_may_be_stable": true, "transition_levels": [{"charges": "+1/0", "above_valence_band_eV": 1.45, "below_conduction_band_eV": 0.06, "kind": "probably a shallow donor"}], "formation_energy_with_fermi_level_at_valence_band_top_eV": {"+1": -0.15, "0": 1.29}, "formation_energy_with_fermi_level_in_mid_gap_eV": 0.6, "growth_for_these_energies": {"favours_the_defect": "most", "chemical_potentials_from_elements_at_0_K_eV": {"Hf": -1.71, "Y": -3.1}, "in_equilibrium_with": ["solid HfTe₂ from the Materials Project", "solid Y₃Te₄ (structure by analogy)"]}, "unpaired_electrons": {"+1": 0, "0": 1}}, "ground_state": {"method": "r²SCAN+rVV10", "program": "our DFT code", "energy_above_hull_meV_per_atom": 74, "magnetic_order": "none"}, "notes_on_the_results": {"notes": ["Aligned by the mean electrostatic potential, HSE06's valence-band top lies 0.20 eV below r²SCAN+rVV10's, and its conduction-band bottom 0.10 eV above r²SCAN+rVV10's, whose gap is 1.22 eV with the supercell's settings. These values leave out spin–orbit coupling, which narrows the ground state's gap by 0.21 eV. Unless it is said below, a deep level stays put while those edges move, so its depth changes by that edge's shift.", "At a charge of 0 the electron has a wide orbital made of the band's own states, so that electron's energy is counted from the conduction-band bottom, and moves with it from r²SCAN to HSE06.", "At a charge of +1, it has 6 Te at 2.79 to 3.12 Å, where Y had 6 Te at 2.97 to 3.22 Å. At a charge of 0, with one unpaired electron and 34% of the atoms' spin on one Hf, it has 6 Te at 2.80 to 3.12 Å, where Y had 6 Te at 2.97 to 3.22 Å.", "Where Hf has a partly filled d or f shell, its levels are less sure, since r²SCAN misplaces such a shell. At a charge of −1 the extra electrons spread widely from each of the search's usual starting structures that settled in PBEsol, whose conduction band lies too low. So four distorted starting structures were relaxed again at a k-point where that band lies 0.17 eV higher. None gave a settled structure with those electrons localised in the gap. A DX centre isn't ruled out.", "With the Fermi level less than 0.15 eV above the valence-band top its energy is below zero, so it would form until it had pushed the Fermi level back.", "The level (+1/0) is probably shallow, since nearly all of its depth is the correction for the cell's size. Only the nearest neighbours are listed, so longer bonds may be left out.", "The remaining notes are on the crystal's structure and ground state.", "The crystal lies 74 meV per atom above another structure of this formula, one from the Materials Project in space group Fddd."], "on_the_method": {"known_error": "Twenty donors' levels were 0.15 eV from measured ones on average, but the seven deeper than 0.1 eV were 0.4 off and the worst 1.4; formation energies were 0.5 eV off for Schottky and Frenkel pairs, nearly all in halides, and a like calculation of neutral oxygen vacancies was 0.8 eV off."}}, "run_times": {"this_property": ["Our DFT code, r²SCAN single point, 2 runs (5 atoms): 5 s (64 k-points) and 9 s (338 k-points) on 4 vCPUs (Intel Xeon).", "Our DFT code, r²SCAN single point with band energies, 4 runs (5 atoms): from 7 s (64 k-points, bands at 19 k-points) to 9 s (64 k-points, bands at 49 k-points) on 4 vCPUs (Intel Xeon), summing to 31 s.", "Our DFT code, HSE06 single point with band energies (5 atoms, 100 k-points, bands at 4 k-points): 80 s on 16 vCPUs (Intel Xeon).", "Our DFT code, r²SCAN DFPT Γ-point phonons, permittivity and Born charges with their ground state (5 atoms, 100 k-points, 500-point k-mesh for the density and further k-points of its own for the field's response): 71 s on 16 vCPUs (Intel Xeon).", "pydefect, finite-size charge corrections, 9 runs: 2 to 3 s each on 4 vCPUs (AMD EPYC), summing to 23 s.", "Its runs, timed or not, include those on the perfect crystal, and any on an element, but not those behind its hull of competing phases."]}}